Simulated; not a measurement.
{"formula": "BaB4O6F2", "space_group": "P2_1/c", "property": "spin–orbit splittings at the band edges", "method": {"name": "r²SCAN with spin–orbit coupling", "program": "dft", "known_error": "In our tests on 11 semiconductors with no atom heavier than tellurium, r²SCAN's split-off energies were typically 5% under the measured ones (in Carrier and Wei, arXiv:cond-mat/0403409), while its gaps are usually too narrow, and its spin splittings have had only one test against measurement (Sakano et al., arXiv:1205.3005)."}, "notes": ["The bands, and so the gap, were made self-consistent with spin–orbit coupling, with no atom moved.", "The crystal has an inversion, which with time reversal keeps every level twofold, so no band's spins are split.", "Coordinates of k are in the reciprocal axes of the conventional cell.", "The remaining notes are on the crystal's structure and ground state.", "The gap in r²SCAN is typically 20 to 30% too narrow, by our tests."], "values": {"r²SCAN_gap_without_the_coupling_eV": 7.34, "r²SCAN_gap_with_the_coupling_eV": 7.34, "valence_top_at": "zone-boundary point k = (0.5, 0.5, −0.5)", "conduction_bottom_at": "Γ", "valence_spin_splitting_meV": 0, "valence_spin_splitting_coefficient_α_eV_Å": 0, "conduction_spin_splitting_meV": 0, "conduction_spin_splitting_coefficient_α_eV_Å": 0}, "structure": {"cell": {"a": 6.647, "b": 7.743, "c": 13.03, "beta": 119.45}, "sites": [["Ba", "4e", 0.185, 0.1354, 0.2239], ["B", "4e", 0.1195, 0.2144, 0.945], ["B", "4e", 0.1939, 0.6805, 0.0222], ["B", "4e", 0.2617, 0.6813, 0.2236], ["B", "4e", 0.4629, 0.7164, 0.9369], ["O", "4e", 0.0366, 0.2032, 0.5177], ["O", "4e", 0.0568, 0.7129, 0.6781], ["O", "4e", 0.2562, 0.6838, 0.9353], ["O", "4e", 0.3332, 0.2076, 0.4604], ["O", "4e", 0.3467, 0.6631, 0.1389], ["O", "4e", 0.4543, 0.7498, 0.8317], ["F", "4e", 0.1753, 0.0369, 0.9833], ["F", "4e", 0.2066, 0.5116, 0.2498]], "relaxed_in": "r²SCAN", "starting_structure": "a calculated one from the Open Quantum Materials Database"}, "ground_state": {"method": "r²SCAN", "program": "dft", "energy_above_hull_meV_per_atom": 0, "magnetic_order": "none"}, "notes_on_the_results": {"notes": ["Without the coupling, neither edge is a threefold level that lies clear of the other bands, so no split-off energy is given."]}, "run_times": {"this_property": ["r²SCAN+SOC single point with band energies (52 atoms, 18 k-points, with a search for the band edges over many further k-points): 48 s on 16 vCPUs (AMD EPYC)."]}}